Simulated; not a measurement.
{"formula": "Cu2TiIn", "space_group": "P6_3/mmc", "property": "optical response and colour of a metal", "method": {"name": "r²SCAN", "program": "dft", "known_error": "In our tests on 21 metals, its reflectance near 633 nm missed the measured one by 4 percentage points in the median, but by 19 to 28 in copper, TiN and AuAl₂, and in an earlier test by 38 in VN."}, "notes": ["The spectrum is that of independent particles, without local fields or spin–orbit coupling. The free electrons' damping isn't calculated, but taken as 0.1 eV. The transitions between bands are smeared by 0.1 eV, and their lifetimes, which would smooth peaks and dips, are left out.", "A reflectance is a flat surface's at normal incidence, and the colour is that of its mirror reflection in daylight. They and ε are means over polarisations. The film is free-standing and has that mean ε, and the sunlight is AM1.5G. The sphere is far smaller than the wavelength, and a value for a range is a mean over photon energy. The dip is the lowest clear local minimum from 390 to 750 nm, and its place is only rough.", "r²SCAN puts the filled d bands of Cu too high, so any transitions from them begin too low, in a true metal by some tenths of an eV.", "The lowest plasmon is taken as the first energy at which ε₁ rises through zero with an ε₂ under 2, or under 5 if that zero is sharp. The strongest peak of energy loss can lie far higher. Over 8 eV ε₁ often grazes zero, so the plasmon can be many eV wide, and another zero could have counted. Its energy hasn't been tested against measurement."], "caution": "The crystal's structure or ground state is in some doubt; see the notes after the results.", "structure": {"cell": {"a": 4.304, "c": 7.687}, "sites": [["Cu", "4f", "1/3", "2/3", 0.5948], ["Ti", "2c", "1/3", "2/3", 0.25], ["In", "2a", 0, 0, 0]], "relaxed_in": "r²SCAN", "starting_structure": "a calculated one from the Alexandria database"}, "values": {"unscreened_plasma_energy_of_free_electrons_eV": 3.03, "least_unscreened_plasma_energy_over_polarisations_eV": 2.77, "polarisation_of_plasmon_and_onset": "along c", "lowest_plasmon_eV": 13.05, "interband_onset_eV": null, "reflectance_percent": {"450 nm": 44, "550 nm": 51, "633 nm": 49, "650 nm": 50}, "permittivity_at_633_nm": {"ε1": 5.5, "ε2": 19}, "dip_in_reflectance": {"wavelength_nm": 400, "reflectance_percent": 44}, "interband_ε2": {"0.5 eV": 23, "0.75 eV": 24, "1 eV": 32, "1.25 eV": 28, "1.5 eV": 27, "2 eV": 19, "3 eV": 14, "5 eV": 11}, "colour_CIELAB": {"L*": 76, "a*": -3, "b*": 5, "C*": 6}, "sunlight_absorbed_by_an_opaque_piece_percent": 48, "daylight_through_a_10_nm_film_percent": 23, "width_of_hyperbolic_range_eV": 0.0, "absorption_of_a_small_sphere_in_water_um2_per_um3": {"400 to 700 nm": 13, "700 to 1350 nm": 4.7}, "mean_interband_ε2_from_800_to_2500_nm": 27}, "ground_state": {"method": "r²SCAN", "program": "dft", "energy_above_hull_meV_per_atom": 48, "magnetic_order": "none"}, "notes_on_the_results": {"notes": ["The free electrons' plasma energy is 3.03 eV (2.8 across c and 3.5 along c). The plasmon is given for light polarised along c, where the crystal conducts best. That polarisation's ε₁ first rises through zero at 0.62 eV, but with an ε₂ of 23 that is too damped to count as a plasmon. The lowest zero that is sharp, or has little loss, is the plasmon at 13.05 eV.", "Up to 8 eV, the mean ε₂ of the transitions between bands has local peaks of 33 at 1.1 eV, 21 at 3.7 eV and 11 at 5.2 eV. For light polarised along c, the ε₂ of the transitions between bands is already over 1 at 0.3 eV, the lowest energy that is looked at, so no onset is given. A clear window, in which it stays under 1 just above the plasmon, is looked for only where the plasmon lies under 5 eV.", "At 633 nm, depending on the polarisation, it reflects 51% across c and 46% along c, a contrast of 5 points.", "Between 0.5 and 5 eV, a small sphere of it in water absorbs with its most prominent peak at 4.56 eV, where its cross-section for each volume is 57 μm² per μm³ and ε is −3.4 + 6.6i for the polarisation that absorbs most. The sphere's plasmon needs ε₁ near −3.5 and a small ε₂.", "From 4.85 eV to 5.19 eV, ε₁ is negative for one polarisation and positive for another, and that is the widest of several such stretches. But to count as hyperbolic it has to be larger in size than ε₂ in both, and no such range is 0.05 eV wide. Within that stretch it comes nearest at 5.02 eV, where ε is −2.8 + 12i across c and 2.2 + 8.8i along c.", "The remaining notes are on the crystal's structure and ground state.", "Another structure of this formula, a measured one (COD 1524872) in space group Fm-3m, lies 45 meV per atom below the crystal."]}, "run_times": {"this_property": ["r²SCAN single point with independent-particle optics (8 atoms, 600 k-points, 112 bands, k·p interpolation between the k-points): 59 s on 4 vCPUs (Intel Xeon)."]}}